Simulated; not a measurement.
{"formula": "Tl2O3", "space_group": "Ia-3", "property": "relaxed structure and ground state", "method": {"name": "r²SCAN", "program": "VASP 6.6.1", "in_general": "The crystal is relaxed with density functional theory in VASP, a plane-wave PAW code, using r²SCAN, a meta-GGA functional, with spin. DFT starts from a learned potential's guess (PET-MAD or PET-OMat) where that lies near the starting structure, and from the starting structure too where the guess goes far. A few collinear magnetic orders are tried wherever a moment survives, and the relaxation keeps the starting symmetry unless such an order lowers it. All this is at 0 K, for perfectly ordered crystals, without zero-point energy, spin–orbit coupling, a Hubbard U or long-range dispersion forces. VASP gives the energies, forces and stresses, and our own optimiser moves the atoms and the cell, with the stress corrected for the finite cutoff."}, "values": {"volume_Å3_per_atom": 14.94, "density_g_per_cm3": 10.15, "formation_energy_eV_per_atom": -0.779, "cohesive_energy_eV_per_atom": 3.29, "band_gap_eV": 0.0, "magnetic_order": "none"}, "structure": {"cell": {"a": 10.612}, "sites": [["Tl", "8a", 0, 0, 0], ["Tl", "24d", 0.283, 0, 0.25], ["O", "48e", 0.0957, 0.1386, 0.633]], "relaxed_in": "r²SCAN", "starting_structure": "a measured one from the Crystallography Open Database", "before_relaxation": {"space_group": "Ia-3", "cell": {"a": 10.536}, "sites": [["Tl", "8a", 0, 0, 0], ["Tl", "24d", 0.2843, 0, 0.25], ["O", "48e", 0.1069, 0.1482, 0.6397]]}}, "measured": ["Measured at an unlisted temperature: a = 10.536 Å (Berastegui et al., Solid State Sciences 6, 433, 2004; COD 1535188). The relaxed volume is 2.2% larger. In the measured cell, the relaxed fractional coordinates put every atom within 0.18 Å of its measured place. One Tl atom's 6 nearest O in the measured crystal lie at a mean of 2.42 Å, and in the relaxed one the same atoms lie at a mean of 2.28 Å. Either the calculation or the measurement may be at fault, since published coordinates are often much less sure than the cell."], "notes_on_the_results": {"notes": ["Relaxed Tl₂O₃: space group Ia-3, 40 atoms in the primitive cell, 14.94 Å³ per atom, 10.15 g/cm³", "Neighbours: Tl1 has 6 O at 2.28 Å [TlO₆ octahedron, angles 81 to 99°]. Tl2 has 6 O (2 at 2.23 and 4 at 2.32 Å). O has 4 Tl (1 at 2.23, 1 at 2.28 and 2 at 2.32 Å). The shortest Tl–Tl distance is 3.51 Å.", "DFT ends in this structure both from the starting structure and from a learned potential's guess.", "Formation energy: −0.779 eV per atom, from hcp Tl (space group P6_3/mmc) and O₂ molecules.", "Magnetism: no moments survive from a start with parallel spins.", "Band gap (r²SCAN): none, or under 0.05 eV, as the valence and conduction bands touch or nearly do. The density of states at the Fermi level, averaged over about 0.1 eV, is 0.05 per eV per atom."]}, "run_times": {"this_calculation": ["The learned potential PET-MAD, first guess at the structure, which DFT may not use (40 atoms): 13 s on 4 vCPUs (Intel Xeon).", "VASP, r²SCAN single point, 2 runs (40 atoms, 2×2×2 k-mesh, spin-polarised, light settings): 10 min each on 4 vCPUs (AMD EPYC).", "VASP, r²SCAN single point (40 atoms, 5×5×5 k-mesh): 14 min on 16 vCPUs (AMD EPYC).", "The learned potential PET-OMat, finite-difference Hessian to precondition DFT's relaxation, 2 runs (40 atoms): 9 to 10 s each on 4 vCPUs (AMD EPYC).", "VASP, r²SCAN relaxation, 2 runs (40 atoms): 14 min (3×3×3 k-mesh, 4 steps) and 16 min (32 k-points, 2 steps) on 16 vCPUs (AMD EPYC).", "VASP, r²SCAN single point with band energies (40 atoms, 5×5×5 k-mesh, bands at 108 k-points): 71 min on 16 vCPUs (AMD EPYC).", "Together these used 32 vCPU-hours."]}}